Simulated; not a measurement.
{"step": "(CH3)2NNH2* → CH3N(CH2)NH2* + H*", "covered_by": "hfac*, 2 in the cell, or 1.3 a nm²", "abbreviations": {"hfac": "hexafluoroacetylacetonate, C5HO2F6"}, "face": "Rh(111)", "about": "Part of a network of reactions for the thermal atomic layer deposition of Rh on itself. The slab was cut from the crystal at rev-vdW-DF2's lattice (a = 3.811 Å), and is 6.6 Å thick, with its lowest 50% of atoms held. In rev-vdW-DF2's tests of this slab with Cl, CO and an adatom, a finer k-mesh than the energies' moved an energy of adsorption by up to 0.01 eV (0.6%), a wider cell (where the site was the same) by 0.04 eV (2.1%), and more held layers by 0.06 eV (3.0%), where the percentages are of those energies' mean size. The clean slab has no moment in rev-vdW-DF2, but r²SCAN+rVV10 has a magnetic state that is 3 meV an atom lower, which isn't used.", "method": "Plane-wave PAW DFT in our DFT code. rev-vdW-DF2 made the structures and vibrations, from starts that learned potentials proposed, and r²SCAN+rVV10, optB88-vdW and RPBE are single points on those structures. optB88-vdW is close kin to rev-vdW-DF2, so their agreement shows little. RPBE has no dispersion, so it binds large fragments too weakly, to the slab and to each other. A star marks what is adsorbed. Energies are electronic, with no zero-point energy unless they say so. PET-MAD ran with D3 dispersion. The slab is Rh100, with its lowest 50 atoms held, in a cell of 1.57 nm² by 25 Å, with a dipole correction. Its k-mesh is 2×2 shifted for structures and 3×3 for energies, which are extrapolated from a Gaussian smearing of 0.2 eV. Each energy had a search for lower electronic states. rev-vdW-DF2's also tested for a magnet, and the other methods have spin only where it found one. In a bond or a structure the slab's atoms are marked (s) and the layer's (l), and z is from the slab's highest atom under the layer alone. Atoms count as bonded within 1.22 times the sum of their covalent radii plus 0.1 Å, and hollows of different stacking aren't told apart. Wavenumbers are with the slab held still, so by the reduced mass the stretch of a bond to one of its atoms is too low, by up to about half where that atom is much the lighter. The layer is held still too, so the stretch of a heavy atom's bond to one of its light atoms can be several times too low. The layer's copies are spectators, and whatever the equation names is added to them. Every structure has that same count, which stay whole on the slab but are arranged anew, and its energy is taken against the layer alone, as its own search arranged it, which needn't be the lowest way. What is added can squeeze the spectators into the rest of a small cell, which can cost more than on a wide face at this coverage. Only a metal atom that is added, bare or in a complex, may bond to spectators, and not if one of its ligands is their like. Any other bond to one counts as another species, and so as another step. Whether such a layer would form, or last at a process's temperature, isn't tested here. Each reactant and product is at its lowest found, in a cell of its own with the whole layer.", "the_layer_alone_in_rev-vdW-DF2": {"copies_by_their_bonds": {"C to 1 Rh (×3); O to 1 Rh; O to 2 Rh": 2}}, "search": "The learned potential PET-MAD began 18 scans and 40 guesses with the bonds half made, tried tops in 64 further arrangements of the spectators, and refined the lowest. DFT tried 3 of its lowest paths, and a lower one may exist. Moves between sites, of the spectators too, are taken to be faster than the step.", "known_errors": ["Against 15 barriers of small molecules on Ru, Rh, Ir and NiAl, derived from measurements (three are those of functionals that match molecular beams, one of them RPBE), the mean absolute error was 0.41 eV (46% of the mean size) in rev-vdW-DF2, 0.50 (55%) in r²SCAN+rVV10, 0.35 (39%) in optB88-vdW and 0.16 (18%) in RPBE. On average rev-vdW-DF2 put the 7 from the gas 0.56 eV (77%) too low, the 5 splittings on the surface 0.29 eV (31%) too low and the 3 recombinations 0.28 eV (22%) too high. In rev-vdW-DF2, 29 differences between them of over 0.2 eV (0.87 on average) were 58% off, and 86% had the right sign. So rev-vdW-DF2 missed our pass mark (0.2 eV and 25%, with differences under 50% off and 85% right in sign). RPBE met it. Trends between faces are barely tested. No measured case had a halogen, a precursor or a large ligand, or was on Mo or a silicide.", "That check is of clean faces. Among spectators only two values were checked, water's binding among O on Ru and CO's barrier to burning among O on Rh (with 0.44 of a layer, against the measured 0.5), and the mean absolute error was 0.18 eV (20% of the mean size) in rev-vdW-DF2, 0.33 (37%) in r²SCAN+rVV10, 0.18 (21%) in optB88-vdW and 0.27 (30%) in RPBE. These are too few for a pass.", "A lower arrangement may exist. A fragment that is no step's reactant has seldom had such a start.", "Of 161 random states and tops on covered faces, a search twice as long from another seed found one lower by over 0.1 eV for 29 (18%), by 1.12 eV at most, and only a higher one for 25. It found one for 1 of the 2 that had none.", "In 14 random cases with no spin in the narrower cells, VASP's r²SCAN+rVV10 gave the saddles' heights over their two ends within 0.008 eV of this program's on average (1.0% of their mean size), and 0.04 eV at worst."], "outcome": "The top is a saddle that was converged on DFT's forces, with a negative curvature along its mode. DFT relaxations from its two sides gave the structures before and after it. Those could stop at 0.05 eV/Å, so either may be a shelf and no true minimum.", "top_above_the_reactants_eV": {"covered": {"rev-vdW-DF2": 0.68, "r²SCAN+rVV10": 0.65, "optB88-vdW": 0.8, "RPBE": 0.99, "range": "0.34 eV, 44% of their mean size (0.15 eV without RPBE)"}, "clean": {"rev-vdW-DF2": 0.7, "r²SCAN+rVV10": 0.67, "optB88-vdW": 0.81, "RPBE": 0.85}}, "top_above_the_free_molecule_eV": {"covered": {"rev-vdW-DF2": -1.52, "r²SCAN+rVV10": -1.81, "optB88-vdW": -1.5, "RPBE": 0.16, "range": "1.97 eV, 158% of their mean size (0.31 eV without RPBE)", "signs": "differ, but only by RPBE's"}, "clean": {"rev-vdW-DF2": -1.01, "r²SCAN+rVV10": -1.32, "optB88-vdW": -0.92, "RPBE": 0.49}}, "rise_of_the_top_from_the_clean_face_eV": {"rev-vdW-DF2": -0.51, "r²SCAN+rVV10": -0.49, "optB88-vdW": -0.58, "RPBE": -0.33, "range": "0.25 eV, 52% of their mean size (0.09 eV without RPBE)", "signs": "agree"}, "rates": {"about": "By transition-state theory, at kT/h over the highest in free energy of the top and the two sides, with no tunnelling, diffusion or count of equivalent paths. Where two fragments meet, a constant is per site, and is to be multiplied by both coverages. The adsorbate's atoms vibrate harmonically on a rigid slab, with imaginary modes and those under 50 cm⁻¹ raised to that, which understates the entropy of what is loosely bound. They leave out the layer's own vibrations and the entropy of its arrangements. The products apart have no energy here, so no rise to them is counted.", "°C": [200, 300, 400], "forward": {"rev-vdW-DF2_zero_point_change_to_the_top_eV": -0.15, "rev-vdW-DF2_prefactor_over_the_top_at_300_°C_per_s": "2.7e+12", "log10_rate_constant_per_s": {"rev-vdW-DF2": [6.8, 7.8, 8.5], "r²SCAN+rVV10": [7.1, 8.1, 8.7], "optB88-vdW": [5.5, 6.8, 7.7], "RPBE": [3.4, 5.0, 6.2], "range": [3.7, 3.1, 2.5], "range_without_RPBE": [1.6, 1.3, 1.0]}}, "from_the_gas": {"about": "Of an ideal gas that is trapped at every collision, and then either leaves or takes this step, on 15 sites a nm². It assumes a free way to where the path begins, which may be a ready hole in the layer, so the real chance may be orders of magnitude lower.", "collisions_per_site_and_s_at_10_Pa": [10000.0, 9500.0, 8700.0], "log10_chance_per_collision_if_the_way_in_is_free": {"rev-vdW-DF2": [0.0, 0.0, 0.0], "r²SCAN+rVV10": [0.0, 0.0, 0.0], "optB88-vdW": [0.0, 0.0, 0.0], "RPBE": [-7.0, -6.7, -6.4], "range": [7.0, 6.7, 6.4], "range_without_RPBE": [0.0, 0.0, 0.0]}}}, "in_rev-vdW-DF2": {"apart": {"(CH3)2NNH2*": "N to 1 Rh (×2)", "H*": "H to 3 Rh"}, "along_the_path": {"before": {"eV_against_the_top_on_the_structures_mesh": -0.68, "parting_C1–H3_Å": 1.11, "bonded": "N to 1 Rh (×2)"}, "top": {"eV_against_the_top_on_the_structures_mesh": 0.0, "parting_C1–H3_Å": 1.42, "bonded": "C to 1 Rh; H to 1 Rh; N to 1 Rh (×2)"}, "after": {"eV_against_the_top_on_the_structures_mesh": -0.58, "parting_C1–H3_Å": 2.23, "bonded": "C to 1 Rh; H to 3 Rh; N to 1 Rh (×2)"}}, "at_the_top": {"bonds_to_the_slab_Å": {"C1–Rh(s)": [2.25], "H3–Rh(s)": [1.69], "N5–Rh(s)": [2.24], "N10–Rh(s)": [2.12]}, "own_bonds_Å": {"C1–N5": 1.48, "N5–C6": 1.48, "N5–N10": 1.47}, "bader_charge_e": 0.34, "bader_charges_e": {"C1": 0.14, "N5": -0.63, "C6": 0.28, "N10": -0.67}, "work_function_eV": {"the_layer_alone": 5.93, "with_it": 5.11}, "wavenumbers_cm-1": "830i 115 132 178 214 273 304 330 385 486 490 613 616 743 781 912 1006 1075 1108 1113 1164 1221 1284 1390 1413 1427 1436 1568 1686 2920 2976 3020 3038 3048 3270 3385", "to_the_nearest_spectators_Å": ["H12–F(l) 1.87", "H11–F(l) 2.28"], "structure_Å": "C1 0.00 0.00 2.00; H2 -0.17 1.02 2.39; H3 1.02 -0.19 1.04; H4 0.71 -0.51 2.67; N5 -1.22 -0.82 1.92; C6 -1.38 -1.79 3.04; H7 -2.30 -2.38 2.87; H8 -0.52 -2.47 3.00; H9 -1.42 -1.27 4.01; N10 -2.35 0.11 1.86; H11 -2.18 0.91 2.49; H12 -3.20 -0.38 2.17; Rh(s) 0.13 0.58 -0.16; Rh(s) -1.23 -1.72 -0.13; Rh(s) -2.61 0.61 -0.18; F(l) -4.73 -1.31 2.69; F(l) -1.48 3.08 2.63"}}, "notes": ["Some of the clean face's values are from a cell of another width."], "doubts": ["The barrier to getting through the layer from the gas has no estimate here, and may be what limits this step."], "run_times": ["a search for a fragment's layers with the learned potential PET-MAD (184 atoms): 4,902 s on 16 vCPUs (AMD EPYC).", "anneals by molecular dynamics, and relaxations with a learned potential, and not DFT (128 atoms): 99 s on one shared H100.", "relaxations with a learned potential, and not DFT (128 atoms): 2 s on one shared H100.", "rev-vdW-DF2 relaxation of a slab in our DFT code, 4 runs (128 atoms): 282 to 428 s each on 16 vCPUs (AMD EPYC).", "rev-vdW-DF2 single point on a slab in our DFT code, with a search for lower electronic states, 4 runs (128 to 140 atoms): 104 to 2,424 s each on 16 vCPUs (AMD EPYC, Intel Xeon).", "a search for a fragment's poses with the learned potential PET-MAD (112 atoms): 608 s on 16 vCPUs (AMD EPYC).", "a search for a step's saddles with the learned potential PET-MAD, 2 runs (112 to 140 atoms): 1,105 to 2,821 s each on 16 vCPUs (AMD EPYC, Intel Xeon).", "a search for a fragment's poses among spectators with the learned potential PET-MAD (140 atoms): 682 s on 16 vCPUs (Intel Xeon).", "rev-vdW-DF2 search for a saddle and its ends in our DFT code, with the learned potential PET-MAD choosing the steps (140 atoms): 1,717 s on 16 vCPUs (AMD EPYC).", "r²SCAN+rVV10 single point on a slab in our DFT code, with a search for lower electronic states, 2 runs (128 to 140 atoms): 762 to 876 s each on 16 vCPUs (Intel Xeon).", "optB88-vdW single point on a slab in our DFT code, with a search for lower electronic states, 2 runs (128 to 140 atoms): 188 to 548 s each on 16 vCPUs (Intel Xeon).", "RPBE single point on a slab in our DFT code, with a search for lower electronic states, 2 runs (128 to 140 atoms): 91 to 95 s each on 16 vCPUs (AMD EPYC).", "rev-vdW-DF2 force constants of an adsorbate by finite differences in our DFT code, 2 runs (140 atoms): 1,204 to 1,985 s each on 16 vCPUs (AMD EPYC, Intel Xeon)."]}